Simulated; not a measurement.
{"formula": "Sn(NH2)2F2", "space_group": "C2/m", "property": "Seebeck coefficient against doping and temperature", "of": {"carriers": "holes"}, "method": {"name": "Boltzmann equation at a constant relaxation time, on HSE06's bands with spin–orbit coupling, as our own script fitted them to its levels and r²SCAN's", "program": "The DFT code and BoltzTraP2 26.3.1", "known_error": "In our only tests with gaps over 1 eV in r²SCAN, on three oxides and TiCoSb, whose gaps reach 2.2 eV, it fell short of all 14 measured coefficients, typically by a third."}, "notes": ["BoltzTraP2 interpolated the bands from 610 k-points that symmetry leaves distinct, and misses further points near the edges by about 1 meV.", "Each mass is that of one parabolic band with as many holes and the same conductivity or Seebeck coefficient.", "While one sign of carrier conducts, the coefficient depends on how the relaxation time changes with energy, and not on its length. The second set of values has scattering in proportion to the density of states, which in doped crystals missed measurements by more, nearly always falling short, and sometimes had the wrong sign.", "The highest power factor is sought among the dopings of 10¹⁷ to 10²¹ per cm³ that give the coefficient the carriers' own sign, and leave the Fermi level within 0.5 eV of the gap.", "Doping only moves the Fermi level in the static crystal's bands, which is crude at 10²¹ per cm³. Phonon drag and polarons are left out, and whether the crystal can be so doped or so heated isn't calculated.", "The remaining notes are on the crystal's structure and ground state.", "The gap in r²SCAN+rVV10 is typically 20 to 30% too narrow, by our tests."], "caution": "Some of these results are doubtful; see the notes after them.", "values": {"net_doping_per_cm3": [1e+18, 1e+19, 1e+20, 1e+21], "seebeck_coefficient_microvolt_per_K": {"300 K": [689, 491, 295, 110], "600 K": [748, 550, 352, 152], "900 K": [773, 574, 376, 173]}, "seebeck_coefficient_with_scattering_by_density_of_states_microvolt_per_K": {"300 K": [647, 449, 261, 126], "600 K": [761, 563, 367, 182], "900 K": [800, 602, 404, 206]}, "seebeck_coefficient_by_axis_microvolt_per_K": {"best conducting": {"300 K": [691, 493, 297, 112], "600 K": [750, 552, 354, 153], "900 K": [774, 576, 377, 174]}, "second": {"300 K": [632, 434, 235, 23], "600 K": [667, 469, 268, 50], "900 K": [684, 485, 285, 68]}, "third": {"300 K": [593, 394, 196, -5], "600 K": [647, 448, 249, 42], "900 K": [684, 485, 287, 92]}}, "conductivity_over_relaxation_time_1e18_per_ohm_m_s": {"300 K": [0.026, 0.26, 2.6, 24], "600 K": [0.024, 0.24, 2.4, 23], "900 K": [0.023, 0.23, 2.3, 22]}, "conductivity_over_relaxation_time_by_axis_1e18_per_ohm_m_s": {"best conducting": {"300 K": [0.074, 0.74, 7.4, 71], "600 K": [0.07, 0.7, 7.0, 68], "900 K": [0.068, 0.68, 6.8, 66]}, "second": {"300 K": [0.0029, 0.029, 0.27, 1.5], "600 K": [0.0015, 0.015, 0.15, 0.9], "900 K": [0.00099, 0.0098, 0.095, 0.62]}, "third": {"300 K": [0.00026, 0.0025, 0.022, 0.076], "600 K": [0.00011, 0.0011, 0.0099, 0.05], "900 K": [6.5e-05, 0.00064, 0.0061, 0.038]}}, "fermi_level_below_the_valence_band_top_eV": {"300 K": [-0.14, -0.08, -0.02, 0.07], "600 K": [-0.34, -0.22, -0.09, 0.05], "900 K": [-0.54, -0.36, -0.18, 0.03]}, "conductivity_mass_in_electron_masses": {"300 K": [1.1, 1.1, 1.1, 1.2], "600 K": [1.2, 1.2, 1.2, 1.2], "900 K": [1.2, 1.2, 1.2, 1.3]}, "seebeck_mass_in_electron_masses": {"300 K": [4.5, 4.5, 4.5, 4.1], "600 K": [3.6, 3.6, 3.6, 3.1], "900 K": [2.9, 2.9, 2.9, 2.5]}, "highest_power_factor_over_relaxation_time_1e10_W_per_m_K2_s": {"300 K": 33, "600 K": 55, "900 K": 67}, "doping_at_that_power_factor_per_cm3": {"300 K": 5e+20, "600 K": 7e+20, "900 K": 9e+20}, "seebeck_coefficient_at_that_power_factor_microvolt_per_K": {"300 K": 161, "600 K": 179, "900 K": 187}, "gap_of_these_bands_eV": 4.73}, "structure": {"cell": {"a": 10.676, "b": 3.265, "c": 4.974, "beta": 107.35}, "sites": [["Sn", "2a", 0, 0, 0], ["N", "4i", 0.3891, 0, 0.7629], ["H", "4i", 0.294, 0, 0.7696], ["H", "4i", 0.3872, 0, 0.5567], ["F", "4i", 0.1195, 0, 0.7548]], "relaxed_in": "r²SCAN+rVV10", "starting_structure": "a measured one, of the deuterated compound, from the Crystallography Open Database"}, "ground_state": {"method": "r²SCAN+rVV10", "program": "dft", "energy_above_hull_meV_per_atom": 0, "magnetic_order": "none"}, "notes_on_the_results": {"notes": ["The bands are r²SCAN's, corrected by a fit to HSE06's own levels at 73 k-points. Near the edges the fit misses a point that is left out of it by about 1 meV, on average.", "The bands have a gap of 4.73 eV, against a gap of 3.80 eV in r²SCAN with spin–orbit coupling.", "Within 0.3 eV of their top, the valence bands have maxima at the zone-boundary point k = (1, 0, 0) (one valley). Here k is in the reciprocal axes of the conventional cell. Valleys with a barrier of under 15 meV between them count as one.", "The values without an axis are for grains of all orientations side by side. In so low a symmetry the axes are the conductivity's principal ones, which are found anew at each doping and temperature. It can conduct under 5% as well along the second and along the third as it does at best, so the coefficient there is of little use."]}, "run_times": {"this_property": ["r²SCAN single point, 2 runs (9 atoms): 5 s (120 k-points) and 7 s (450 k-points) on 4 vCPUs (AMD EPYC).", "r²SCAN single point with band energies, 4 runs (9 atoms, 120 k-points): from 4 s (bands at 21 k-points) to 9 s (bands at 217 k-points) on 4 vCPUs (AMD EPYC), summing to 22 s.", "r²SCAN+SOC single point with band energies, 5 runs (9 atoms, 120 k-points): from 5 s (bands at 7 k-points) to 18 s (bands at 268 k-points) on 16 vCPUs (Intel Xeon), summing to 64 s.", "Gaussian-process model of a hybrid's correction to the bands, 3 runs: 1 to 2 s each on 4 vCPUs (AMD EPYC), summing to 4 s.", "HSE06+SOC single point with band energies, 2 runs (9 atoms, 72 k-points, light settings): 37 s (bands at 20 k-points) and 39 s (bands at 28 k-points) on 16 vCPUs (Intel Xeon).", "BoltzTraP2, band interpolation and Boltzmann transport (9 atoms, 2 bands, 610 irreducible k-points): 9 s on 4 vCPUs (AMD EPYC).", "BoltzTraP2, band interpolation and search for valleys (9 atoms, 2 bands, 610 irreducible k-points): 9 s on 4 vCPUs (AMD EPYC).", "Together these used 41 vCPU-minutes."]}}